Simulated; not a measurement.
{"fragment": "cyclo[C(CH2CH3)CH2CH2CH2CHCH]", "formula": "C8H13", "face": "Ru(10-15)", "about": "Part of a network of reactions for the thermal atomic layer deposition of Ru on itself. The slab was cut from the crystal at rev-vdW-DF2's lattice (a = 2.711, c = 4.276 Å), and is 7.2 Å thick, with its lowest 50% of atoms held. It has narrow (0001) terraces, between steps of both close-packed sorts. In rev-vdW-DF2's tests of this slab with Cl, CO and an adatom, a finer k-mesh than the energies' moved an energy of adsorption by up to 0.01 eV (0.6%), a wider cell (where the site was the same) by 0.01 eV (0.6%), and more held layers by 0.13 eV (7.0%), where the percentages are of those energies' mean size.", "method": "Plane-wave PAW DFT. rev-vdW-DF2 made the structures and vibrations, from starts that learned potentials proposed, and r²SCAN+rVV10, optB88-vdW and RPBE are single points on those structures. optB88-vdW is close kin to rev-vdW-DF2, so their agreement shows little, and RPBE has no dispersion, so it binds large fragments too weakly. A star marks what is adsorbed. Each fragment is alone in its cell on a clean face, where a film that grows is crowded and rough. Energies are electronic, with no zero-point energy unless they say so. The slab is Ru80, with its lowest 40 atoms held, in a cell of 1.35 nm² by 25 Å, with a dipole correction. Its k-mesh is 2×2 shifted for structures and 3×3 for energies, which are extrapolated from a Gaussian smearing of 0.2 eV. Each energy had a search for lower electronic states. rev-vdW-DF2's also tested for a magnet, and the other methods have spin only where it found one. Free molecules and solids were relaxed in rev-vdW-DF2 too, in cells and meshes of their own, and each method has one cutoff for them and the slab. Atoms count as bonded within 1.22 times the sum of their covalent radii plus 0.1 Å, and hollows of different stacking aren't told apart. Wavenumbers are with the slab held still, so by the reduced mass the stretch of a bond to one of its atoms is too low, by up to about half where that atom is much the lighter.", "search": "The learned potential PET-MAD relaxed 112 starts, which were made by docking it at random sites. It then tried 96 changes to the lowest. Another learned potential relaxed 144 more starts. DFT relaxed 5 of the proposed structures.", "known_errors": ["Against 9 binding energies of H, O and small molecules on Ru, Rh and Ir, derived from measurements, the mean absolute error was 0.33 eV (29% of the mean size) in rev-vdW-DF2, 0.49 (43%) in r²SCAN+rVV10, 0.33 (29%) in optB88-vdW and 0.29 (25%) in RPBE. In rev-vdW-DF2, all of them were too strong. RPBE's error is mostly that of NH₃ and two alkanes, which it binds too weakly or not at all. In rev-vdW-DF2, 7 differences between them of over 0.2 eV (0.61 on average) were 25% off, and 100% had the right sign. So rev-vdW-DF2 missed our pass mark (0.2 eV and 25%, with differences under 50% off and 85% right in sign). Trends between faces are barely tested. No measured case had a halogen, a precursor or a large ligand, or was on Mo or a compound.", "A random 75 early fragments were searched again, about three times as hard and from another seed. In rev-vdW-DF2 that found a state over 0.1 eV lower (3% of a mean formation energy) in 6 of them, by at most 0.8 eV. The larger ones among them had had about 50 to 65 starts on PET-MAD, where later ones have 112."], "first_starts_that_became_something_else_on_PET-MAD": {"cyclo[C(CH2CH3)CCHCH2CH2CH2]* + H*": 5, "[CH3][CH2][C]12[CH][CH]1[CH2][CH2][CH2]2*": 3, "cyclo[C(CH2CH3)CH2CH2CH2CCH]* + H*": 3, "cyclo[C(CH2CH3)CH(CH)CH2CH2CH2]*": 1}, "formation_energy_eV": {"reaction": "8 CH4(g) → cyclo[C(CH2CH3)CH2CH2CH2CHCH]* + 9.5 H2(g)", "rev-vdW-DF2": 4.19, "r²SCAN+rVV10": 4.67, "optB88-vdW": 4.2, "RPBE": 7.12, "range": "2.93 eV, 58% of their mean size (0.48 eV without RPBE)", "signs": "agree"}, "in_rev-vdW-DF2": {"bonded": "C to 1 Ru (×2); C to 2 Ru", "bonds_to_the_slab_Å": {"C8–Ru(s)": [2.15], "C9–Ru(s)": [2.41, 2.47], "C11–Ru(s)": [2.13]}, "own_bonds_Å": {"C1–C5": 1.53, "C5–C8": 1.53, "C8–C9": 1.46, "C9–C11": 1.45, "C11–C13": 1.52, "C13–C16": 1.52, "C8–C19": 1.53, "C16–C19": 1.53}, "bader_charge_e": -0.27, "bader_charges_e": {"C1": -0.05, "C5": 0.06, "C8": -0.12, "C9": -0.15, "C11": -0.14, "C13": 0.05, "C16": 0.04, "C19": 0.04}, "work_function_eV": {"clean": 4.87, "with_it": 4.17}, "d_band_centre_of_the_bonded_atoms_when_clean_eV": -1.32, "largest_move_of_a_slab_atom_Å": 0.06, "wavenumbers_cm-1": "45 66 89 142 150 177 192 236 296 325 341 384 407 458 487 547 624 721 764 774 818 844 878 905 926 963 993 1013 1038 1045 1079 1102 1109 1163 1201 1225 1251 1263 1286 1301 1308 1327 1338 1378 1381 1398 1411 1416 1420 1490 2569 2662 2853 2865 2869 2876 2938 2942 2949 2957 2959 2983 3036", "poses_and_their_eV_above_it_on_the_structures_mesh": [["C to 1 Ru (×2); C to 2 Ru", 0.0], ["H to 1 Ru; C to 1 Ru (×2); C to 2 Ru", 0.09], ["H to 1 Ru; C to 1 Ru (×2); C to 2 Ru", 0.14], ["C to 1 Ru (×2); C to 2 Ru", 0.26], ["H to 1 Ru; C to 1 Ru (×2); C to 2 Ru", 0.33]], "structure_Å": "C1 0.00 0.00 2.33; H2 -0.58 -0.42 1.45; H3 -0.24 -0.72 3.13; H4 1.10 -0.06 2.19; C5 -0.48 1.42 2.64; H6 -1.52 1.53 2.30; H7 -0.50 1.56 3.74; C8 0.37 2.54 2.05; C9 -0.35 3.80 1.84; H10 -1.44 3.74 1.84; C11 0.25 5.10 2.02; H12 -0.45 5.88 2.36; C13 1.64 5.19 2.64; H14 1.52 5.27 3.74; H15 2.15 6.11 2.32; C16 2.49 3.96 2.34; H17 2.77 3.97 1.25; H18 3.45 4.01 2.87; C19 1.76 2.66 2.66; H20 1.64 2.60 3.77; H21 2.39 1.80 2.37; Ru(s) 0.35 2.45 -0.10; Ru(s) 0.07 5.14 -0.11"}, "run_times": ["a search for a fragment's poses with the learned potential PET-MAD (101 atoms): 766 s on 16 vCPUs (AMD EPYC).", "relaxations with a learned potential, and not DFT (101 atoms): 29 s on one shared H100.", "rev-vdW-DF2 relaxation of a slab, 6 runs (80 to 101 atoms): 45 to 1,070 s each on 16 vCPUs (AMD EPYC, Intel Xeon).", "rev-vdW-DF2 single point on a slab, with a search for lower electronic states, 3 runs (80 to 101 atoms): 31 to 505 s each on 16 vCPUs (AMD EPYC).", "r²SCAN+rVV10 single point on a slab, with a search for lower electronic states, 2 runs (80 to 101 atoms): 170 to 251 s each on 16 vCPUs (AMD EPYC).", "optB88-vdW single point on a slab, with a search for lower electronic states, 2 runs (80 to 101 atoms): 45 to 70 s each on 16 vCPUs (AMD EPYC).", "RPBE single point on a slab, with a search for lower electronic states, 2 runs (80 to 101 atoms): 39 to 111 s each on 16 vCPUs (AMD EPYC, Intel Xeon).", "rev-vdW-DF2 force constants of an adsorbate by finite differences in the DFT code, 4 runs (101 atoms): 697 to 1,013 s each on 16 vCPUs (AMD EPYC, Intel Xeon)."]}